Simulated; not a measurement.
{"material": "amorphous B₃₉N₂₇H₂₃Si₁₁ at 2.801 g/cm³", "family": "covalent amorphous films", "design": {"base": "B", "second": "H", "second_percent": 23, "third": "Si", "third_percent": 11, "fourth": "N", "fourth_percent": 27, "packing": 105}, "nominal_atomic_percent": {"B": 39.0, "H": 23.0, "N": 27.0, "Si": 11.0}, "method": "One cell of this glass, which learned potentials quenched from the melt and DFT then relaxed. One cell's values scatter about the glass's. Springs hindered gas molecules from forming while it was hot, and where there is Si they also hinder any O from bonding to C or H. The density is an input. So fast a quench leaves far more dangling bonds than a real film has, and the composition may really crystallise or unmix. VASP then calculated the cells in r²SCAN+rVV10 at one k-point, without spin. A learned potential proposes how the ions follow a strain or a field, and directions in which it slides are pinned. That can leave one cell's modulus a fifth too high. The moduli are Voigt's averages, an upper bound. Neighbours are counted within 0.4 Å of the sum of their covalent radii but not across four-membered rings, and their means are over the atoms other than hydrogen. The mean bond length averages each kind of bond's median, and leaves out bonds to hydrogen. The formation energy is from the elements' crystals and molecules, with no correction. The electrons' responses are plain r²SCAN's. The spectrum is of independent electrons on a finer mesh, with the empty bands raised by HSE06's shift. The index is at 633 nm, from ε∞ in a finite field, with that spectrum's dispersion.", "check_against_measurements": {"summary": "Against measurements on deposited films, at their measured densities, this method's mean error, and its root-mean-square error in a change, were: Young's modulus 15% high and 31% (9 cases, and 4 with no value); index 31% high and 76% (10 cases, and 7 with no value); dielectric constant κ 4% low and 23% (13 cases, and 1 with no value). Over amorphous materials of all sorts, they were 1% high and 2% for 50 bond lengths, and 1% high and 13% for 53 coordination numbers. The index did no better than predicting no change. No formation energy or thermal conductivity was compared.", "properties": {"Young's modulus": {"bar": "missed, with an error in a change of 31%, against a bar of 22% and 143% for predicting no change", "least_change_taken_as_resolved": "37%"}, "dielectric constant κ": {"bar": "missed, with an error in a change of 23%, against a bar of 15% and 40% for predicting no change", "least_change_taken_as_resolved": "27%"}, "mean bond length": {"bar": "missed, with an error in a change of 2.7% among films, against a bar of 2% and 22% for predicting no change", "least_change_taken_as_resolved": "4%"}, "mean coordination number": {"bar": "missed, with an error in a change of 13% (15% among films), against a bar of 10% and 69% for predicting no change", "least_change_taken_as_resolved": "17%"}}, "failed": {"refractive index": "an error in a change of 76%, against a bar of 3.5% and 18% for predicting no change"}}, "atoms_in_the_cell": {"B": 47, "H": 27, "N": 32, "Si": 14}, "density_g_per_cm3": 2.801, "youngs_modulus_gpa": 357.79, "mean_coordination": 4.441, "mean_bond_length_angstrom": 1.706, "formation_energy_ev_per_atom": -0.345, "pressure_gpa": 14.303, "static_dielectric_constant": 10.384, "refractive_index": 2.737, "bulk_modulus_gpa": 217.317, "shear_modulus_gpa": 145.965, "electronic_dielectric_constant": 6.457, "hse06_gap_between_levels_at_gamma_ev": 1.815, "failures": [], "structure_from_the_learned_potential": {"cubic_cell_side_angstrom": 9.345, "positions_angstrom": {"B": [[4.042, 3.74, 5.154], [6.895, 7.16, 8.286], [2.927, 6.897, 2.992], [0.854, 3.221, 4.52], [7.014, 6.512, 0.613], [9.19, 3.349, 3.244], [9.214, 6.1, 6.853], [5.351, 6.512, 1.113], [9.221, 0.108, 3.235], [6.995, 5.383, 8.68], [8.647, 4.718, 8.043], [0.964, 7.034, 7.689], [6.593, 4.364, 5.501], [8.553, 2.68, 4.728], [0.327, 7.611, 9.118], [2.341, 4.433, 2.535], [4.113, 3.382, 1.277], [3.352, 3.317, 8.34], [6.533, 0.774, 6.176], [3.963, 5.674, 0.304], [5.335, 2.683, 7.085], [0.597, 4.873, 9.343], [5.569, 8.854, 6.6], [5.468, 6.486, 5.602], [8.593, 7.523, 7.643], [6.729, 6.532, 2.691], [4.568, 5.072, 7.179], [5.822, 4.193, 8.907], [0.248, 6.354, 0.846], [6.76, 8.356, 4.477], [0.438, 0.034, 4.96], [3.921, 1.291, 9.013], [1.576, 6.375, 9.107], [4.214, 8.458, 4.896], [6.71, 1.33, 3.383], [8.08, 4.444, 2.783], [8.063, 6.287, 4.817], [3.344, 8.108, 0.778], [6.245, 2.242, 0.231], [5.409, 8.766, 2.564], [7.576, 6.064, 7.186], [4.139, 5.867, 2.299], [1.009, 5.315, 7.77], [8.294, 5.302, 0.489], [8.413, 0.973, 4.506], [7.78, 1.558, 0.615], [1.672, 2.977, 3.049]], "H": [[4.09, 2.77, 2.331], [0.656, 7.561, 3.573], [2.96, 4.604, 5.443], [6.082, 0.579, 2.397], [2.223, 9.318, 8.743], [0.366, 2.331, 6.972], [1.285, 3.593, 1.994], [7.42, 0.783, 8.042], [7.831, 7.647, 4.843], [0.9, 3.816, 0.429], [7.562, 7.52, 0.082], [2.726, 1.727, 1.782], [2.295, 3.503, 7.874], [4.248, 4.273, 4.105], [8.733, 1.858, 9.227], [8.18, 4.393, 1.352], [5.878, 2.697, 4.481], [3.367, 6.577, 5.024], [1.711, 4.774, 6.971], [1.226, 0.744, 0.863], [0.567, 8.712, 0.084], [5.799, 1.864, 6.179], [3.499, 8.941, 3.02], [2.212, 2.619, 0.527], [6.274, 4.446, 4.324], [5.034, 5.927, 4.658], [0.713, 0.477, 7.694]], "N": [[5.222, 1.165, 0.26], [3.211, 2.572, 0.342], [4.915, 8.073, 1.257], [3.068, 7.401, 4.481], [0.175, 6.204, 5.379], [5.624, 7.934, 5.322], [6.953, 5.836, 5.815], [7.633, 3.34, 5.683], [5.56, 5.652, 2.583], [1.825, 5.612, 3.274], [5.722, 2.422, 3.511], [1.981, 7.668, 6.889], [3.219, 9.215, 8.961], [7.484, 0.027, 0.669], [3.7, 2.31, 5.038], [4.044, 2.11, 7.629], [6.324, 2.952, 8.136], [4.343, 9.306, 3.573], [3.063, 6.805, 9.223], [2.383, 1.602, 2.74], [5.593, 3.493, 0.978], [6.976, 0.505, 4.686], [5.75, 8.145, 8.001], [4.456, 6.365, 6.749], [6.588, 7.977, 3.034], [7.704, 1.087, 7.108], [2.505, 8.123, 2.061], [8.01, 5.918, 3.322], [4.292, 4.585, 8.529], [5.132, 3.99, 6.254], [4.0, 9.085, 6.298], [3.45, 4.696, 1.614]], "Si": [[8.407, 1.765, 2.474], [8.07, 8.396, 1.93], [1.409, 4.947, 4.923], [1.436, 7.77, 5.298], [3.219, 1.325, 6.349], [7.957, 2.938, 7.351], [3.591, 7.731, 7.585], [1.091, 1.755, 5.75], [4.022, 1.724, 3.522], [5.902, 9.025, 0.125], [8.999, 9.244, 6.83], [1.439, 0.152, 2.195], [6.219, 3.939, 2.563], [0.335, 6.42, 2.705]]}}, "structure_relaxed_by_dft": {"cubic_cell_side_angstrom": 9.345, "positions_angstrom": {"B": [[4.187, 3.622, 5.185], [6.918, 7.156, 8.314], [2.901, 6.914, 2.967], [0.933, 3.248, 4.502], [6.983, 6.439, 0.624], [9.269, 3.415, 3.185], [9.224, 6.052, 6.827], [5.337, 6.521, 1.105], [9.256, 0.195, 3.285], [6.997, 5.366, 8.672], [8.658, 4.698, 7.984], [0.978, 7.0, 7.656], [6.622, 4.385, 5.466], [8.585, 2.69, 4.691], [0.307, 7.52, 9.09], [2.285, 4.508, 2.438], [4.108, 3.396, 1.287], [3.388, 3.292, 8.357], [6.539, 0.795, 6.189], [3.97, 5.662, 0.297], [5.355, 2.653, 7.127], [0.627, 4.79, 9.297], [5.581, 8.859, 6.616], [5.475, 6.488, 5.599], [8.595, 7.469, 7.635], [6.746, 6.54, 2.628], [4.574, 5.066, 7.181], [5.835, 4.184, 8.905], [0.32, 6.226, 0.782], [6.772, 8.342, 4.488], [0.462, 0.066, 4.988], [3.946, 1.273, 9.029], [1.603, 6.318, 9.062], [4.22, 8.459, 4.889], [6.67, 1.309, 3.393], [8.113, 4.499, 2.717], [8.067, 6.273, 4.791], [3.349, 8.115, 0.765], [6.273, 2.221, 0.243], [5.423, 8.749, 2.574], [7.588, 6.024, 7.192], [4.142, 5.865, 2.317], [1.006, 5.237, 7.733], [8.32, 5.275, 0.494], [8.404, 1.017, 4.5], [7.808, 1.555, 0.666], [1.686, 3.032, 2.985]], "H": [[4.042, 2.907, 2.415], [0.72, 7.551, 3.651], [2.606, 5.313, 5.564], [6.15, 0.601, 2.423], [2.215, 9.325, 8.782], [0.35, 2.393, 7.003], [0.698, 3.113, 2.101], [7.455, 0.788, 8.056], [7.869, 7.679, 4.862], [0.925, 3.722, 0.375], [7.502, 7.496, 0.18], [2.782, 1.747, 1.766], [2.348, 3.485, 7.865], [4.034, 4.368, 4.274], [8.76, 1.891, 9.285], [8.164, 4.301, 1.296], [5.95, 2.68, 4.488], [3.341, 6.603, 4.991], [1.68, 4.631, 7.001], [1.202, 0.774, 0.87], [0.578, 8.604, 0.121], [5.802, 1.863, 6.156], [3.508, 8.946, 2.991], [2.229, 2.632, 0.533], [6.238, 4.476, 4.321], [5.044, 5.94, 4.652], [0.711, 0.437, 7.7]], "N": [[5.246, 1.146, 0.281], [3.233, 2.566, 0.363], [4.934, 8.068, 1.269], [3.077, 7.438, 4.451], [0.153, 6.193, 5.353], [5.635, 7.938, 5.334], [6.952, 5.842, 5.806], [7.637, 3.347, 5.628], [5.54, 5.629, 2.627], [1.8, 5.695, 3.159], [5.709, 2.44, 3.523], [1.982, 7.643, 6.844], [3.221, 9.223, 8.967], [7.537, 0.013, 0.736], [3.721, 2.291, 5.08], [4.073, 2.082, 7.649], [6.349, 2.923, 8.143], [4.351, 9.316, 3.544], [3.082, 6.799, 9.2], [2.423, 1.635, 2.72], [5.598, 3.485, 0.98], [6.975, 0.506, 4.707], [5.779, 8.146, 8.01], [4.462, 6.354, 6.747], [6.599, 7.971, 3.053], [7.717, 1.08, 7.112], [2.501, 8.154, 2.037], [7.996, 5.919, 3.305], [4.318, 4.571, 8.524], [5.128, 3.949, 6.272], [3.999, 9.081, 6.3], [3.435, 4.732, 1.557]], "Si": [[8.374, 1.788, 2.557], [8.167, 8.436, 2.056], [1.385, 5.027, 4.796], [1.425, 7.786, 5.24], [3.199, 1.298, 6.397], [7.979, 2.923, 7.306], [3.577, 7.706, 7.562], [1.073, 1.776, 5.766], [4.011, 1.728, 3.533], [5.96, 9.011, 0.151], [9.001, 9.195, 6.823], [1.449, 0.201, 2.21], [6.245, 3.945, 2.539], [0.231, 6.627, 2.575]]}}, "run_times": ["melt and quenches on learned NEPs in LAMMPS, and an anneal on PET-MAD-S 1.6, 6 runs (117 to 121 atoms): 8,454 to 11,033 s each on 4 vCPUs (AMD EPYC).", "r²SCAN+rVV10 relaxation in VASP, 6 runs (117 to 121 atoms): 409 to 800 s each on 16 vCPUs (AMD EPYC).", "r²SCAN response to a field in VASP, 4 runs (117 to 121 atoms): 356 to 516 s each on 16 vCPUs (AMD EPYC, Intel Xeon).", "r²SCAN+rVV10 force constants in VASP, 4 runs (117 to 121 atoms): 574 to 893 s each on 16 vCPUs (AMD EPYC, Intel Xeon).", "r²SCAN+rVV10 elastic constants in VASP, 6 runs (117 to 121 atoms): 641 to 1,327 s each on 16 vCPUs (AMD EPYC, Intel Xeon).", "HSE06 levels in VASP, 4 runs (117 to 121 atoms): 57 to 76 s each on 16 vCPUs (AMD EPYC, Intel Xeon).", "r²SCAN optical spectrum in VASP, 4 runs (117 to 121 atoms): 239 to 304 s each on 16 vCPUs (AMD EPYC)."]}